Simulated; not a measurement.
{"formula": "Ba2Ca2BiSbO", "space_group": "I4mm", "property": "relaxed structure and formation energy", "method": {"name": "r²SCAN+rVV10", "program": "dft", "known_error": "On compounds with a large volume per atom in our tests, it missed measured formation enthalpies by 0.06 eV per atom and volumes by 1.7% on average. Its competing phases and elements may have used one too. Put on one zero, their energies agreed within 0.13 meV per atom in nine of ten, but about one magnetic run in fifty ended in another state."}, "notes": ["A learned potential took the relaxation's first steps, and DFT finished it. No distortion of lower symmetry was looked for, except any that an order of spins or orbitals brings, so the crystal may be unstable against one.", "The values with spin–orbit coupling rest on a further run, with no atom moved. All the others leave it out.", "The hull is built from a list of measured and predicted phases of these elements, in the same method. Most of those were relaxed by a learned potential and then loosely by DFT, which in a few left the potential's cell as it was.", "Without spin–orbit coupling, which lowers free atoms of Tl, Pb, Bi and Po, the cohesive energy is too high.", "A label such as Ba1 counts that element's sites, in the structure's order.", "Our list of phases has no other structure of this formula, so none was compared.", "Its two gaps alone don't show whether spin–orbit coupling has inverted the bands.", "Without spin–orbit coupling, the gap in r²SCAN+rVV10 of a compound of Pb, Bi or Po can be far wider than the real one, as it is in PbTe and Bi₂Te₃.", "With spin–orbit coupling a gap in r²SCAN+rVV10 is usually too narrow, unless the bands are inverted, so it needn't be nearer the real one than the gap without."], "caution": "Some of these results are doubtful; see the notes after them.", "values": {"formation_energy_eV_per_atom": -1.863, "energy_above_hull_meV_per_atom": 1, "cohesive_energy_eV_per_atom": 4.3, "band_gap_eV": 0.65, "gap_is_direct": true, "least_direct_gap_eV": 0.65, "density_g_per_cm3": 5.46, "volume_Å3_per_atom": 30.5, "magnetic_order": "none", "formation_energy_with_spin_orbit_eV_per_atom": -1.856, "band_gap_with_spin_orbit_eV": 0.21, "least_direct_gap_with_spin_orbit_eV": 0.21, "dimensions_of_bonding": 3, "is_polar": true, "nearest_neighbours_Å": {"Ca–O": 2.45, "Ba–O": 2.87, "Ca–Sb": 3.31, "Ca–Bi": 3.36}, "neighbours": {"Ba1": "1 O at 2.87 Å, 4 Sb at 3.53 Å and 1 Bi at 3.70 Å", "Ba2": "1 O at 2.97 Å, 4 Bi at 3.53 Å and 1 Sb at 3.68 Å", "Ca": "2 O at 2.45 Å (179° apart), 2 Sb at 3.31 Å and 2 Bi at 3.36 Å", "Bi": "4 Ca at 3.36 Å and 5 Ba (4 at 3.53 and 1 at 3.70 Å)", "Sb": "4 Ca at 3.31 Å and 5 Ba (4 at 3.53 and 1 at 3.68 Å)", "O": "4 Ca at 2.45 Å and 2 Ba at 2.87 and 2.97 Å [OCa₄Ba₂ octahedron]"}, "shortest_distances_of_other_pairs_Å": {"Ca–Ca": 3.47, "Ba–Ca": 3.78}, "lowest_mixture_of_other_formulas": [{"formula": "Ba2Ca2Bi2O", "space_group": "I4/mmm", "share_of_atoms": 0.5, "formation_energy_eV_per_atom": -1.807, "structure_is_from": "OQMD"}, {"formula": "Ba2Ca2Sb2O", "space_group": "I4/mmm", "share_of_atoms": 0.5, "formation_energy_eV_per_atom": -1.92, "structure_is_from": "OQMD"}], "energy_above_that_mixture_meV_per_atom": 1}, "structure": {"cell": {"a": 4.908, "c": 17.73}, "sites": [["Ba", "2a", 0, 0, 0], ["Ba", "2a", 0, 0, 0.3293], ["Ca", "4b", 0, 0.5, 0.1623], ["Bi", "2a", 0, 0, 0.7914], ["Sb", "2a", 0, 0, 0.5368], ["O", "2a", 0, 0, 0.1616]], "relaxed_in": "r²SCAN+rVV10", "before_relaxation": {"source": "a calculated one from the Open Quantum Materials Database", "space_group": "I4mm", "cell": {"a": 4.943, "c": 17.949}, "sites": [["Ba", "2a", 0, 0, 0], ["Ba", "2a", 0, 0, 0.3298], ["Ca", "4b", 0, 0.5, 0.1631], ["Bi", "2a", 0, 0, 0.7923], ["Sb", "2a", 0, 0, 0.5378], ["O", "2a", 0, 0, 0.163]]}}, "notes_on_the_results": {"notes": ["With a gap as narrow as this crystal's, r²SCAN+rVV10 can put the wrong valley lowest, as it does in Ge.", "The formation energy is relative to bcc Ba, fcc Ca, rhombohedral Bi, rhombohedral Sb and O₂ molecules.", "No moments survive from a start with parallel spins.", "The band gap is direct, at the zone-boundary point k = (0, 0, 1). Here k is in the reciprocal axes of the conventional cell."]}, "run_times": {"relaxation_and_ground_state": ["The learned potential PET-MAD, first guess at the structure, which DFT may not use (7 atoms): 14 s on 4 vCPUs (AMD EPYC).", "r²SCAN+rVV10 single point, 3 runs (7 atoms): from 10 s (75 k-points) to 14 s (243 k-points) on 4 vCPUs (AMD EPYC), summing to 38 s.", "r²SCAN+rVV10 relaxation (7 atoms, 100 k-points, 5 steps): 19 s on 4 vCPUs (AMD EPYC).", "r²SCAN+rVV10 single point with band energies, 2 runs (7 atoms, 100 k-points): 12 s (bands at 3 k-points) and 24 s (bands at 61 k-points) on 4 vCPUs (AMD EPYC).", "r²SCAN+rVV10+SOC single point with band energies, 2 runs (7 atoms, 75 k-points): 9 s (bands at 6 k-points) and 16 s (with a search for the band edges over many further k-points) on 16 vCPUs (AMD EPYC).", "Together these used 14 vCPU-minutes."]}}